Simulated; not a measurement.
{"series": "A molecule parts over two of the surface's atoms (the etchant: HX; the proton's relay: none; the surface: bare amorphous HfO₂; the earlier steps: 3 × HX on one Hf; the atoms to which its halves are drawn: Hf and O)", "what_changes": "the halogen X", "about": "These values are gathered from the members' own records, and the series may have further members that aren't given here. A pair of members is compared in the methods that have both. The methods disagree on it if two put it in opposite orders, each by more than any stated margin, and it's otherwise too close to tell if one is within that margin. Signs are counted likewise. A percentage is null where the mean size is within the margin. Agreement between methods doesn't show that they're right.", "quantities": [{"quantity": "the adsorption energy, in eV", "methods_and_checks": ["Plane-wave PAW DFT on slabs in the DFT code, with no zero-point terms. A learned potential proposed the structures, r²SCAN+rVV10 converged them, and any other method is a single point on those. This sort of step hasn't been checked against measurements. Where 17 saddles from the same search were set against experiments, mostly for small molecules on silicon and metals, r²SCAN+rVV10's energy from the gas was off by 0.38 eV on average (70% of their mean size), and too low in 16. RPBE has no dispersion term, so can put a state that dispersion binds, as it does a large adsorbed molecule, far too high. The methods' agreement is therefore also counted without it."], "members": [{"member": "F", "note": "Its own record lists a doubt. It's at Hf79, which its earlier steps chose, so other members may be at other sites of the glass.", "HSE06-D3(BJ)": -1.14, "rev-vdW-DF2": -1.05, "RPBE": -0.29, "ωB97M-V": -1.25}, {"member": "Br", "note": "Its own record lists a doubt. Its path starts with one bond already parted, for which no saddle was located. Its path also pulls a cation from its site. Its path starts after some of the surface's atoms have changed their bonds, whose barrier wasn't calculated. It's at Hf84, which its earlier steps chose, so other members may be at other sites of the glass. In its path's product the new halogen lies nearer to a second cation, Hf48.", "HSE06-D3(BJ)": -0.35, "rev-vdW-DF2": -0.24, "RPBE": 0.12, "ωB97M-V": -0.29}]}]}